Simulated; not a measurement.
{"formula": "ZrMnGa5", "space_group": "P4/mmm", "property": "Bader charges", "method": {"name": "r²SCAN, with Bader's analysis of the density", "program": "our DFT code", "known_error": "In our tests on over 100 crystals, our DFT code's and VASP's mean charges of an element differed by 0.01 e in the median, and by about 0.3 e at most, in perchlorates, where our DFT code's match a calculation with all the electrons."}, "notes": ["Sites are numbered by element in the order of the structure's list, and are given only where an element's atoms differ by 0.05 e or more.", "A Bader charge is not an oxidation state: in a salt it's usually smaller, and in an alloy it also counts how the atoms share the space.", "Our own script averages the atoms' charges, and gives any maximum of the density on a bond between two like atoms of a non-metal or metalloid to those atoms.", "Electrons between the atoms, as in an electride, count as an atom's unless the density has a maximum there.", "The remaining notes are on the crystal's structure and ground state.", "r²SCAN can give a metal moments that are too large, or that the real one lacks, and can choose the wrong order."], "structure": {"cell": {"a": 4.136, "c": 6.804}, "sites": [["Zr", "1a", 0, 0, 0], ["Mn", "1b", 0, 0, 0.5], ["Ga", "1c", 0.5, 0.5, 0], ["Ga", "4i", 0, 0.5, 0.3024]], "relaxed_in": "r²SCAN", "starting_structure": "a calculated one from the Alexandria database"}, "values": {"mean_charges_e": {"Zr": 1.35, "Mn": 0.1, "Ga": -0.29}, "charges_of_unlike_sites_e": {"Ga1": -0.48, "Ga2": -0.24}, "mean_basin_volumes_Å3": {"Zr": 15.0, "Mn": 12.5, "Ga": 17.8}}, "ground_state": {"method": "r²SCAN", "program": "our DFT code", "energy_above_hull_meV_per_atom": 33, "magnetic_order": "antiferromagnetic"}, "run_times": {"this_property": ["Our DFT code, r²SCAN single point with Bader charges (14 atoms, 400 k-points, spin-polarised): 68 s on 16 vCPUs (Intel Xeon)."]}}